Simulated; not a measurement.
{"formula": "Gd2NCl3", "space_group": "Pbcn", "property": "band gap", "method": {"name": "HSE06, without phonons or spin–orbit coupling", "program": "dft", "known_error": "In our tests on ten ionic halides to which it gave 4 to 6 eV, HSE06 was 1.1 to 2.6 eV narrower than the measured band gap."}, "notes": ["HSE06's band edges were sought on its k-mesh, at points where the ground state's bands lie at or near their edges, and where its own levels pointed to a narrower gap. So a place that symmetry doesn't fix is usually taken from those bands, and is only rough.", "HSE06 with spin–orbit coupling isn't set up here for magnets.", "Coordinates of k are in the reciprocal axes of the conventional cell.", "The remaining notes are on the crystal's structure and ground state.", "r²SCAN can choose the wrong magnetic order, or give one to a crystal that really has none."], "structure": {"cell": {"a": 13.065, "b": 6.738, "c": 6.144}, "sites": [["Gd", "8d", 0.0916, 0.1731, 0.0069], ["N", "4c", 0, 0.9905, 0.25], ["Cl", "4c", 0, 0.4992, 0.25], ["Cl", "8d", 0.2198, 0.1382, 0.3928]], "relaxed_in": "r²SCAN", "starting_structure": "a calculated one from the Materials Project"}, "values": {"band_gap_eV": 4.73, "gap_type": "indirect", "valence_top_at": "near k = (0, 0, 0.4)", "conduction_bottom_at": "Γ", "least_direct_gap_eV": 4.77, "least_direct_gap_at": "Γ", "band_gap_with_spin_orbit_eV": null}, "ground_state": {"method": "r²SCAN", "program": "dft", "energy_above_hull_meV_per_atom": 0, "band_gap_eV": 3.63, "magnetic_order": "antiferromagnetic"}, "run_times": {"this_property": ["HSE06 single point with band energies (24 atoms, 12 k-points, bands at 9 k-points, spin-polarised): 2.4 min on 16 vCPUs (AMD EPYC)."]}}